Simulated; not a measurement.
{"formula": "Na8As2Se", "space_group": "C2/m", "property": "phonon spectrum", "method": {"name": "harmonic phonons by finite displacements in r²SCAN+rVV10", "program": "The DFT code for the forces and phonopy 4.13 for the interpolation, with our own scripts for the force constants and sums", "known_error": "In our tests of r²SCAN on insulators without moments, the highest optical frequency at Γ, without any longitudinal shift, was typically 1.3% from the measured one (91 crystals) and the entropy at 298 K 1.2% (62), with nine in ten within about 6 and 4%, but one soft polar mode was 30% too low."}, "notes": ["The force constants are from frozen waves at 6 distinct wavevectors, on a superlattice that is at least 9 Å across.", "The LO–TO splitting is from Born charges and ε∞ found by perturbation theory with r²SCAN.", "The optical frequencies at Γ are without the shift of the longitudinal modes.", "The sums over the modes are given whether or not the crystal survives to each temperature, and leave out anharmonicity and thermal expansion.", "An instability between the calculated wavevectors could be missed, as could a weak one to a uniform strain.", "The Debye temperature is that of a Debye spectrum with the same mean frequency, and can lie far from the usual one, which rests on the sound waves.", "The dispersion's lines are in the reciprocal axes of the conventional cell, and run from Γ up to the wave that doubles the primitive cell. A point with * is interpolated, which is least sure for the lowest branches, and can make a real mode imaginary. At ζ = 0 the longitudinal modes have their shift for that direction. On a superlattice under 10 Å across, a low mode with * can be off by half or more, as one was in our test of HfVGe.", "Wavevectors q are in the reciprocal axes of the conventional cell."], "caution": "Some of these results are doubtful; see the notes after them.", "values": {"has_imaginary_modes": null, "highest_frequency_cm-1": 242, "optical_frequencies_at_gamma_cm-1": [17, 57, 75, 85, 88, 105, 105, 112, 118, 122, 129, 129, 130, 138, 144, 145, 156, 161, 161, 163, 169, 177, 179, 186, 192, 194, 214, 215, 235, 237], "highest_longitudinal_frequency_at_gamma_cm-1": 242, "frequencies_at_zone_boundary_cm-1": {"q = (1/2, 1/2, 1/2)": [24, 45, 56, 70, 70, 84, 85, 86, 95, 106, 112, 118, 119, 126, 135, 138, 139, 141, 143, 149, 150, 168, 172, 173, 174, 183, 189, 192, 196, 224, 225, 234, 236], "q = (1/2, 1/2, 0)": [32, 56, 64, 72, 76, 90, 94, 94, 96, 99, 103, 104, 122, 125, 133, 134, 135, 136, 143, 149, 152, 159, 167, 171, 180, 185, 193, 197, 199, 216, 224, 236, 241], "q = (1, 0, 1/2)": [33, 48, 48, 61, 64, 70, 72, 83, 91, 102, 106, 110, 114, 119, 137, 140, 143, 148, 151, 154, 159, 165, 166, 167, 177, 178, 192, 207, 210, 210, 216, 238, 239], "q = (0, 0, 1/2)": [34, 46, 50, 58, 62, 65, 68, 81, 91, 97, 100, 110, 119, 122, 138, 142, 147, 151, 153, 154, 157, 168, 170, 171, 175, 176, 190, 201, 213, 214, 214, 232, 242], "q = (1, 0, 0)": [42, 46, 48, 56, 56, 66, 80, 80, 94, 99, 109, 113, 121, 130, 132, 132, 139, 143, 156, 157, 163, 164, 165, 165, 175, 190, 194, 196, 209, 211, 218, 230, 240]}, "dispersion_cm-1": {"(ζ, 0, 0)": {"ζ = 0": [0, 0, 0, 57, 63, 75, 85, 88, 105, 106, 111, 118, 122, 129, 130, 131, 138, 144, 145, 161, 161, 163, 167, 173, 177, 186, 190, 194, 200, 214, 215, 237, 237], "ζ = 1/2*": [24, 28, 33, 58, 65, 68, 78, 90, 98, 102, 111, 116, 121, 129, 131, 134, 135, 145, 153, 158, 162, 162, 164, 174, 174, 189, 192, 195, 204, 212, 217, 232, 240], "ζ = 1": [42, 46, 48, 56, 56, 66, 80, 80, 94, 99, 109, 113, 121, 130, 132, 132, 139, 143, 156, 157, 163, 164, 165, 165, 175, 190, 194, 196, 209, 211, 218, 230, 240]}, "(0, ζ, 0)": {"ζ = 0": [0, 0, 0, 17, 57, 81, 85, 88, 105, 105, 111, 118, 129, 129, 129, 130, 138, 144, 147, 157, 161, 163, 169, 177, 179, 186, 188, 192, 194, 214, 225, 235, 237], "ζ = 1/2*": [33, 55, 64, 73, 77, 91, 91, 96, 97, 100, 102, 103, 120, 129, 129, 134, 135, 137, 146, 152, 154, 156, 163, 170, 183, 184, 191, 197, 201, 216, 222, 237, 240], "ζ = 1": [42, 46, 48, 56, 56, 66, 80, 80, 94, 99, 109, 113, 121, 130, 132, 132, 139, 143, 156, 157, 163, 164, 165, 165, 175, 190, 194, 196, 209, 211, 218, 230, 240]}, "(0, 0, ζ)": {"ζ = 0": [0, 0, 0, 25, 57, 75, 85, 88, 105, 106, 111, 118, 122, 129, 130, 138, 144, 145, 152, 159, 161, 161, 163, 174, 177, 181, 186, 194, 202, 214, 215, 237, 242], "ζ = 1/4*": [26, 32, 38, 49, 62, 69, 72, 89, 92, 95, 105, 116, 118, 127, 135, 144, 145, 151, 153, 153, 160, 162, 168, 172, 175, 179, 189, 199, 208, 214, 214, 234, 242], "ζ = 1/2": [34, 46, 50, 58, 62, 65, 68, 81, 91, 97, 100, 110, 119, 122, 138, 142, 147, 151, 153, 154, 157, 168, 170, 171, 175, 176, 190, 201, 213, 214, 214, 232, 242]}}, "density_of_states": {"bin_width_cm-1": 20, "percent_of_modes": [0, 4, 6, 7, 10, 10, 13, 13, 12, 11, 5, 8, 0]}, "mean_frequency_cm-1": 138, "mean_frequency_by_element_cm-1": {"Na": 149, "As": 112, "Se": 99}, "debye_temperature_of_the_mean_frequency_K": 264, "widest_gap_cm-1": 0, "zero_point_energy_meV_per_atom": 25.6, "vibrational_free_energy_meV_per_atom": {"50 K": 25, "100 K": 20, "200 K": -4, "298 K": -38, "600 K": -188, "1000 K": -446}, "vibrational_entropy_J_per_K_mol_atoms": {"50 K": 5.2, "100 K": 14.7, "200 K": 29.0, "298 K": 38.4, "600 K": 55.4, "1000 K": 68.1}, "isochoric_heat_capacity_J_per_K_mol_atoms": {"50 K": 9.3, "100 K": 17.9, "200 K": 22.8, "298 K": 23.9, "600 K": 24.7, "1000 K": 24.8}, "isochoric_specific_heat_at_298_K_J_per_g_K": 0.637, "mean_on_site_force_constant_N_per_m": {"Na": 34, "As": 64, "Se": 54}, "rms_displacement_along_one_axis_at_298_K_Å": null, "rms_displacement_along_one_axis_at_0_K_Å": null, "rms_displacement_by_axis_at_298_K_Å": null}, "structure": {"cell": {"a": 17.095, "b": 4.902, "c": 6.898, "beta": 113.21}, "sites": [["Na", "4i", 0.1038, 0, 0.4379], ["Na", "4i", 0.1668, 0, 0.9439], ["Na", "4i", 0.2892, 0, 0.7003], ["Na", "4i", 0.4847, 0, 0.2357], ["As", "4i", 0.3317, 0, 0.3266], ["Se", "2a", 0, 0, 0]], "relaxed_in": "r²SCAN+rVV10", "starting_structure": "a calculated one from the Alexandria database"}, "ground_state": {"method": "r²SCAN+rVV10", "program": "dft", "energy_above_hull_meV_per_atom": 27, "magnetic_order": "none"}, "notes_on_the_results": {"notes": ["The zone's boundary is listed only where a wave doubles the cell. The softest mode there has 91% of its kinetic energy on Na. Na moves furthest.", "The spectrum has no gap wider than 6 cm⁻¹.", "A mode at Γ or on the zone's boundary is too soft, beside the calculation's noise, to be sure of its frequency or that it's real, so the displacements are unsettled and may be far off, and the sums at 50 to 200 K are less sure than the rest.", "The remaining notes are on the crystal's structure and ground state.", "At its size, the gap in r²SCAN+rVV10 is typically 20 to 40% too narrow, by our tests, and can be under half the real one."]}, "run_times": {"this_property": ["r²SCAN+rVV10 single point, 98 runs: from 9 s (11 atoms, 192 k-points) to 76 s (22 atoms, 96 k-points) on 16 vCPUs, summing to 59 min.", "r²SCAN DFPT permittivity and Born charges with their ground state (11 atoms, 160 k-points, further k-points of its own for the field's response): 2.0 min on 16 vCPUs (Intel Xeon).", "phonopy, phonon spectrum and thermal properties from given force constants (11 atoms): 4 s on 4 vCPUs (AMD EPYC).", "phonopy, phonon density of states from given force constants (11 atoms): 3 s on 4 vCPUs (AMD EPYC).", "phonopy, phonon dispersion from given force constants (11 atoms): 1 s on 4 vCPUs (AMD EPYC).", "Together these used 16 vCPU-hours."]}}